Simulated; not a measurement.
{"formula": "Cs2CdSnI6", "space_group": "Fm-3m", "property": "refractive index and optical absorption", "method": {"name": "r²SCAN+rVV10 by independent particles, moved to HSE06's gap, without excitons, local fields, phonons or spin–orbit coupling", "program": "dft", "known_error": "In our tests on 54 crystals with direct gaps over 1.2 eV, it missed the refractive index measured below the gap by 3% on average, while Abbe numbers were about a quarter too high, and absorption near the edge was often only half the measured."}, "notes": ["The onsets share the error of HSE06's gap. In our tests on 31 oxides and halides of Zn, Cd, Ga, In, Ge, Sn or Sb, HSE06's gap was nearly always narrower than the measured one, by 0.55 eV on average.", "Coordinates of k are in the reciprocal axes of the conventional cell."], "caution": "Some of these results are doubtful; see the notes after them.", "values": {"refractive_index_at_long_wavelengths": 2.38, "electronic_permittivity": 5.64, "refractive_index_at_589_nm": 3.1, "abbe_number": null, "onset_of_direct_absorption_at_1_per_μm_eV": 1.98, "onset_above_band_gap_eV": 0.91, "onset_of_direct_absorption_at_10_per_μm_eV": 1.98, "direct_absorption_at_589_nm_per_μm": 21, "efficiency_of_an_ideal_solar_cell_0.5_μm_thick_by_direct_absorption_percent": 10.4}, "structure": {"cell": {"a": 12.074}, "sites": [["Cs", "8c", 0.25, 0.25, 0.25], ["Cd", "4a", 0, 0, 0], ["Sn", "4b", 0.5, 0.5, 0.5], ["I", "24e", 0.245, 0, 0]], "relaxed_in": "r²SCAN+rVV10", "starting_structure": "a calculated one from the Alexandria database"}, "ground_state": {"method": "r²SCAN+rVV10", "program": "dft", "energy_above_hull_meV_per_atom": 31, "magnetic_order": "none"}, "notes_on_the_results": {"notes": ["Every transition is moved up by 0.35 eV, which makes the least direct gap 1.98 eV, as in HSE06. The band gap in HSE06 is 1.07 eV, and without phonons nothing is absorbed between the two.", "The transition across r²SCAN+rVV10's least direct gap, at a point near k = (0.6, 0.48, 0.41), is allowed: its Kane energy 2|p|²/m is 2.69 eV, as a mean over polarisations.", "Up to 9 eV, the mean ε₂, smoothed by 0.1 eV, has peaks of 6.3 at 2.2 eV, 5.5 at 3.7 eV, 6.4 at 7.1 eV and 4.5 at 7.9 eV.", "Light of 589 nm lies above the direct gap, so the index there is the real part of a complex one, which we haven't tested and which can change fast with the wavelength. The index doesn't rise from 656 nm to 486, where it is 3.09 and 2.10, so it has no Abbe number.", "Sunlight (AM1.5G) offers 45.0 mA/cm² above the band gap of 1.07 eV, of which a film 500 nm thick on a mirror, with no reflection at its front, absorbs 15.1 by direct transitions. With only the radiative loss of a perfect absorber with that gap, a film's efficiency would be 10.4%. With so indirect a gap a real film also absorbs with a phonon's help, as silicon does, and could be far more efficient.", "Spin–orbit coupling, which is left out, narrows the least direct gap by 0.15 eV, and may move the onsets by as much.", "The remaining notes are on the crystal's structure and ground state.", "At its size, the gap in r²SCAN+rVV10 is typically 20 to 40% too narrow, by our tests, and can be under half the real one."]}, "run_times": {"this_property": ["HSE06 single point with band energies (10 atoms, 4×4×4 k-mesh, bands at 1 k-point): 33 s on 16 vCPUs (Intel Xeon).", "r²SCAN+rVV10 single point with independent-particle optics (10 atoms, 4×4×4 k-mesh, 150 bands, k·p interpolation between the k-points): 88 s on 4 vCPUs (Intel Xeon).", "r²SCAN+rVV10 single point with independent-particle optics (10 atoms, 4×4×4 k-mesh, 1 k-point for the optics, 24 empty bands): 56 s on 4 vCPUs (Intel Xeon).", "Together these used 18 vCPU-minutes."]}}